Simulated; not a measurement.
{"formula": "Eu2PuMoO6", "space_group": "C2/m", "property": "band gap", "method": {"name": "HSE06, without phonons or spin–orbit coupling", "program": "our DFT code", "known_error": "In our tests on three rock-salt chalcogenides of divalent europium, HSE06's gap was 1 to 1.5 eV narrower than the measured one, and we have no test on its other compounds."}, "notes": ["With divalent europium this gap depends on the code: VASP's is usually about 0.3 eV narrower than our DFT code's.", "HSE06's band edges were sought on its k-mesh, at points where the ground state's bands lie at or near their edges, and where its own levels pointed to a narrower gap. So a place that symmetry doesn't fix is usually taken from those bands, and is only rough.", "HSE06 with spin–orbit coupling isn't set up here for magnets.", "Spin–orbit coupling, which is left out, splits a partly filled f shell, and may change this gap markedly.", "An atomic sphere holds only a third to three quarters of a 4d or 5d ion's spin.", "Coordinates of k are in the reciprocal axes of the conventional cell.", "The remaining notes are on the crystal's structure and ground state.", "r²SCAN can make the volume of a compound of divalent Eu 5% too small.", "A partly filled 5f shell has several states in r²SCAN, and a calculation can end in one that is up to 0.1 eV per atom above the lowest, with another gap and another ranking of the magnetic orders.", "r²SCAN+U can choose the wrong magnetic order, or give one to a crystal that really has none.", "With a U, an order of the d orbitals can distort a crystal far more than it really does."], "caution": "Some of these results are doubtful; see the notes after them.", "structure": {"cell": {"a": 10.032, "b": 5.852, "c": 5.877, "beta": 124.59}, "sites": [["Eu", "4i", 0.2467, 0, 0.7194], ["Pu", "2a", 0, 0, 0], ["Mo", "2d", 0, 0.5, 0.5], ["O", "4i", 0.2568, 0, 0.1388], ["O", "8j", 0.0699, 0.2553, 0.3267]], "relaxed_in": "r²SCAN+U (U = 2.7 eV on Mo)", "starting_structure": "a calculated one from the Open Quantum Materials Database"}, "values": {"band_gap_eV": 0.09, "gap_type": "direct", "valence_top_at": "near k = (0.19, 0.25, −0.26)", "conduction_bottom_at": "near k = (0.19, 0.25, −0.26)", "least_direct_gap_eV": 0.09, "band_gap_with_spin_orbit_eV": null, "sizes_of_the_largest_moments_within_atomic_spheres_μB": {"Eu": 6.54, "Pu": 3.68, "Mo": 1.43}}, "ground_state": {"method": "r²SCAN+U", "program": "our DFT code", "energy_above_hull_meV_per_atom": 57, "band_gap_eV": 0.0, "band_gap_with_spin_orbit_eV": 0.0, "magnetic_order": "ferromagnetic"}, "notes_on_the_results": {"notes": ["Both edges belong to the majority spin.", "HSE06's state is the lower of two that were found with the d or f orbitals filled differently, by 16 meV per atom.", "HSE06 can hold up moments and open a false gap in a compound of a 4d or 5d metal that is really a metal, as many ruthenates and molybdates are.", "The remaining notes are on the crystal's structure and ground state.", "The crystal's relaxation began in space group I4/m with 10 atoms in the primitive cell, and didn't keep that symmetry.", "One compound that might be among its lowest competing phases, Eu₄Mo₄O₁₁ (from the Materials Project, space group Pbam, with 76 atoms in its primitive cell), went uncalculated, so the energy above the hull may be too low.", "The lowest calculated mixture of competing phases rests on the fitted energy of Mo, with which that metal's compounds are usually off by 0.1 eV for each of its atoms, and seldom by over 0.3. Alloys and other metal-rich compounds of Mo are left out in r²SCAN+U, and one of them might lower the mixture.", "The ground state's moments on plutonium are the spins alone, without the orbital moments that spin–orbit coupling brings. The real moments on plutonium, and their order, may be quite different, or they may vanish.", "r²SCAN puts europium's filled 4f states too high, which often closes a gap, and then makes its magnetic order unreliable. In that functional the crystal's electrons nearly fill whole bands, so the real one may well be a semiconductor. r²SCAN puts the filled 5f levels of plutonium too high and the empty ones too low, which can close a gap, and then makes its magnetic order unreliable."]}, "run_times": {"this_property": ["Our DFT code, HSE06 single point with band energies, 4 runs (10 atoms, 5×5×5 k-mesh, spin-polarised): from 21 min (bands at 15 k-points) to 44 min (bands at 14 k-points) on 16 vCPUs (Intel Xeon), summing to 2.1 h.", "Our DFT code, PBEsol+U single point, 6 runs (10 atoms, 3×3×3 k-mesh, spin-polarised): 24 to 57 s each on 4 vCPUs (Intel Xeon), summing to 3.9 min.", "Our DFT code, PBEsol+U search for the lowest filling of the orbitals (10 atoms, 3×3×3 k-mesh, spin-polarised, light settings): 6.8 min on 4 vCPUs (Intel Xeon).", "Together these used 35 vCPU-hours."]}}